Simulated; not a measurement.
{"formula": "Ni3IrTe8", "space_group": "C2/m", "property": "optical response and colour of a metal", "method": {"name": "r²SCAN+rVV10", "program": "dft", "known_error": "In our tests on 21 metals, its reflectance near 633 nm missed the measured one by 4 percentage points in the median, but by 19 to 28 in copper, TiN and AuAl₂, and in an earlier test by 38 in VN."}, "notes": ["The spectrum is that of independent particles, without local fields or spin–orbit coupling. The free electrons' damping isn't calculated, but taken as 0.1 eV. The transitions between bands are smeared by 0.1 eV, and their lifetimes, which would smooth peaks and dips, are left out.", "A reflectance is a flat surface's at normal incidence, and the colour is that of its mirror reflection in daylight. They and ε are means over polarisations. The film is free-standing and has that mean ε, and the sunlight is AM1.5G. The sphere is far smaller than the wavelength, and a value for a range is a mean over photon energy.", "Local fields would change ε most for light polarised perpendicular to its layers.", "The lowest plasmon is taken as the first energy at which ε₁ rises through zero with an ε₂ under 2, or under 5 if that zero is sharp. The strongest peak of energy loss can lie far higher. Over 8 eV ε₁ often grazes zero, so the plasmon can be many eV wide, and another zero could have counted. Its energy hasn't been tested against measurement."], "structure": {"cell": {"a": 10.622, "b": 7.783, "c": 8.548, "beta": 127.95}, "sites": [["Ni", "2a", 0, 0, 0], ["Ni", "4f", 0.25, 0.25, 0.5], ["Ir", "2b", 0, 0.5, 0], ["Te", "4i", 0.0487, 0, 0.3346], ["Te", "4i", 0.4499, 0, 0.6584], ["Te", "8j", 0.2084, 0.246, 0.1655]], "relaxed_in": "r²SCAN+rVV10", "starting_structure": "a calculated one from the Alexandria database"}, "values": {"unscreened_plasma_energy_of_free_electrons_eV": 3.29, "least_unscreened_plasma_energy_over_polarisations_eV": 2.91, "polarisation_of_plasmon_and_onset": "in the direction in which the crystal conducts best", "lowest_plasmon_eV": 18.77, "interband_onset_eV": null, "reflectance_percent": {"450 nm": 52, "550 nm": 58, "633 nm": 61, "650 nm": 62}, "permittivity_at_633_nm": {"ε1": -6.5, "ε2": 21}, "interband_ε2": {"0.5 eV": 72, "0.75 eV": 46, "1 eV": 36, "1.25 eV": 33, "1.5 eV": 28, "2 eV": 20, "3 eV": 9.9, "5 eV": 6.2}, "plasmonic_quality_−ε1/ε2_at_633_nm": 0.31, "colour_CIELAB": {"L*": 81, "a*": 0, "b*": 6, "C*": 6}, "sunlight_absorbed_by_an_opaque_piece_percent": 39, "daylight_through_a_10_nm_film_percent": 26, "width_of_hyperbolic_range_eV": 0.0, "absorption_of_a_small_sphere_in_water_um2_per_um3": {"400 to 700 nm": 19, "700 to 1350 nm": 4.6}, "mean_interband_ε2_from_800_to_2500_nm": 40}, "ground_state": {"method": "r²SCAN+rVV10", "program": "dft", "energy_above_hull_meV_per_atom": 5, "magnetic_order": "none"}, "notes_on_the_results": {"notes": ["The free electrons' plasma energy is 3.29 eV (3.6 along b, 3.4 at 23° from c and 2.9 at 15° from a). The plasmon is given for light polarised in the direction in which the crystal conducts best. That polarisation's ε₁ first rises through zero at 4.31 eV, but with an ε₂ of 6.1 that is too damped to count as a plasmon. The lowest zero that is sharp, or has little loss, is the plasmon at 18.77 eV.", "For light polarised in the direction in which the crystal conducts best, the ε₂ of the transitions between bands is already over 1 at 0.3 eV, the lowest energy that is looked at, so no onset is given. A clear window, in which it stays under 1 just above the plasmon, is looked for only where the plasmon lies under 5 eV.", "At 633 nm, depending on the polarisation, the reflectance runs from 58 to 64%, a contrast of 6 points.", "The absorption of a small sphere of it in water has no strong, clear peak between 0.5 and 5 eV, but rises to 68 μm² per μm³ by 5 eV. The sphere's plasmon needs ε₁ near −3.5 and a small ε₂.", "From 4.32 eV to 6.52 eV, ε₁ is negative for one polarisation and positive for another, and that is the widest of several such stretches. But to count as hyperbolic it has to be larger in size than ε₂ in both, and no such range is 0.05 eV wide. Within that stretch it comes nearest at 5.20 eV, where ε is −2.2 + 5.8i at 6° from a and 0.84 + 6.1i nearly perpendicular to the ab plane."]}, "run_times": {"this_property": ["r²SCAN+rVV10 single point with independent-particle optics (12 atoms, 245 k-points, 199 bands, k·p interpolation between the k-points): 1.8 min on 16 vCPUs (AMD EPYC)."]}}